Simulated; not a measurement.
{"formula": "Pd4Cu5", "space_group": "I4/mmm", "property": "Bader charges", "method": {"name": "r²SCAN, with Bader's analysis of the density", "program": "our DFT code", "known_error": "In our tests on over 100 crystals, our DFT code's and VASP's mean charges of an element differed by 0.01 e in the median, and by about 0.3 e at most, in perchlorates, where our DFT code's match a calculation with all the electrons."}, "notes": ["Sites are numbered by element in the order of the structure's list, and are given only where an element's atoms differ by 0.05 e or more.", "A Bader charge is not an oxidation state: in a salt it's usually smaller, and in an alloy it also counts how the atoms share the space.", "Our own script averages the atoms' charges, and gives any maximum of the density on a bond between two like atoms of a non-metal or metalloid to those atoms.", "Electrons between the atoms, as in an electride, count as an atom's unless the density has a maximum there."], "values": {"mean_charges_e": {"Pd": -0.24, "Cu": 0.19}, "charges_of_unlike_sites_e": {"Cu1": 0.24, "Cu2": 0.18}, "mean_basin_volumes_Å3": {"Pd": 15.3, "Cu": 11.4}}, "structure": {"cell": {"a": 8.059, "c": 3.64}, "sites": [["Pd", "8h", 0.3341, 0.3341, 0], ["Cu", "2a", 0, 0, 0], ["Cu", "8i", 0.3403, 0, 0]], "relaxed_in": "r²SCAN", "starting_structure": "a calculated one from the Alexandria database"}, "ground_state": {"method": "r²SCAN", "program": "our DFT code", "energy_above_hull_meV_per_atom": 42, "magnetic_order": "none"}, "notes_on_the_results": {"notes": ["The remaining notes are on the crystal's structure and ground state.", "Another structure of this formula, one from Alexandria in space group Immm, lies 12 meV per atom below the crystal."]}, "run_times": {"this_property": ["Our DFT code, r²SCAN single point with Bader charges (9 atoms, 1,029 k-points): 46 s on 4 vCPUs (Intel Xeon)."]}}